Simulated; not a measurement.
{"formula": "ZnSiF6", "space_group": "P-31c", "property": "refractive index and optical absorption", "method": {"name": "r²SCAN by independent particles, moved to HSE06's gap, without excitons, local fields, phonons or spin–orbit coupling", "program": "dft", "known_error": "In our tests on 54 crystals with direct gaps over 1.2 eV, it missed the refractive index measured below the gap by 3% on average, while Abbe numbers were about a quarter too high, and absorption near the edge was often only half the measured."}, "notes": ["The onsets rest on HSE06's gap, which is too narrow in such halides, and leave out excitons, which lower a real edge and so take back part of that error. In our tests on five, that gap lay from 1.5 eV under the measured edge of absorption to 0.3 above it.", "The remaining notes are on the crystal's structure and ground state.", "The gap of a halide in r²SCAN is typically 25 to 35% too narrow, by our tests."], "caution": "The crystal's structure or ground state is in some doubt; see the notes after the results.", "values": {"refractive_index_at_long_wavelengths": 1.43, "electronic_permittivity": 2.04, "refractive_index_at_589_nm": 1.43, "refractive_index_at_589_nm_by_polarisation": {"across c": 1.43, "along c": 1.44}, "birefringence_at_long_wavelengths": 0.004, "birefringence_at_589_nm": 0.004, "abbe_number": 130, "onset_of_direct_absorption_at_1_per_μm_eV": 9.14, "onset_above_band_gap_eV": 0.69, "onset_of_direct_absorption_at_10_per_μm_eV": 9.53, "direct_absorption_at_589_nm_per_μm": 0, "efficiency_of_an_ideal_solar_cell_0.5_μm_thick_by_direct_absorption_percent": 0.0}, "structure": {"cell": {"a": 4.743, "c": 8.795}, "sites": [["Zn", "2c", "1/3", "2/3", 0.25], ["Si", "2b", 0, 0, 0], ["F", "12i", 0.0194, 0.3008, 0.1113]], "relaxed_in": "r²SCAN", "starting_structure": "a calculated one from the Alexandria database"}, "ground_state": {"method": "r²SCAN", "program": "dft", "energy_above_hull_meV_per_atom": 13, "magnetic_order": "none"}, "notes_on_the_results": {"notes": ["Every transition is moved up by 1.72 eV, which makes the least direct gap 8.71 eV, as in HSE06. The band gap in HSE06 is 8.45 eV, and without phonons nothing is absorbed between the two.", "The transition across r²SCAN's least direct gap, at Γ, is forbidden or nearly so: its Kane energy 2|p|²/m is under 0.01 eV. The first transition at that point whose mean Kane energy is 1 eV or more lies 0.58 eV higher.", "Direct absorption that is under 1 per μm, but can still matter in a thick piece, begins at the least direct gap of 8.71 eV.", "Some polarisation reaches 1 per μm at 9.03 eV, and at 9.26 eV all of them do, a spread of 0.22 eV. By axis, it is first reached at 9.26 eV across c and 9.03 eV along c.", "Up to 16 eV, the mean ε₂, smoothed by 0.1 eV, has peaks of 0.79 at 11.2 eV, 1.4 at 14.0 eV and 1.5 at 15.6 eV.", "The remaining notes are on the crystal's structure and ground state.", "The crystal lies 13 meV per atom above another structure of this formula, one built by analogy with a form of ZnSnF₆, in space group R-3."]}, "run_times": {"this_property": ["HSE06 single point with band energies (16 atoms, 48 k-points, bands at 3 k-points): 16 s on 16 vCPUs (AMD EPYC).", "r²SCAN single point with independent-particle optics (16 atoms, 144 k-points, 105 bands, k·p interpolation between the k-points): 53 s on 4 vCPUs (AMD EPYC).", "r²SCAN single point with independent-particle optics (16 atoms, 144 k-points, 1 k-point for the optics, 32 empty bands): 13 s on 4 vCPUs (AMD EPYC).", "Together these used 8.7 vCPU-minutes."]}}